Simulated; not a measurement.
{"formula": "Cu2BeSiSe4", "space_group": "I-42m", "property": "dielectric response", "method": {"name": "r²SCAN perturbation theory, at 0 K", "program": "dft"}, "notes": ["In our tests on crystals that have gaps under 1.5 eV and no Pb or Bi, the electronic permittivity was up to 40% off.", "Our six compounds of Cu had electronic permittivities 15 to 38% too high.", "The indices and the reflectance, at normal incidence, hold well below the gap and above the vibrations, and the polarisability is by Clausius and Mossotti's relation. A single permittivity is a mean over directions, and the single index and the reflectance follow from the mean electronic permittivity. The principal indices are listed lowest first, and the birefringence is their spread.", "Tensors have x along a and y in the plane of a and b, and a Born tensor is that of the atom at its site's listed position, with a row for each direction of the field.", "The listed frequencies are harmonic, at Γ and transverse, with each degenerate set given once. Stability away from Γ wasn't calculated.", "The static permittivity is for a cell that keeps its shape, so it leaves out any part from a piezoelectric strain.", "The remaining notes are on the crystal's structure and ground state.", "Another structure of this formula, one from our own calculations in space group I-4, lies 34 meV per atom below the crystal.", "r²SCAN puts Cu's and Ag's filled d levels too high, so such a compound's gap is typically 0.6 to 1.1 eV too narrow, and can close."], "caution": "Some of these results are doubtful; see the notes after them.", "structure": {"cell": {"a": 5.312, "c": 11.176}, "sites": [["Cu", "4d", 0, 0.5, 0.25], ["Be", "2a", 0, 0, 0], ["Si", "2b", 0, 0, 0.5], ["Se", "8i", 0.247, 0.247, 0.1187]], "relaxed_in": "r²SCAN", "starting_structure": "a calculated one, made by putting other elements into a structure from the Materials Project or the Crystallography Open Database and relaxing it with the learned potential PET-OMat"}, "values": {"static_permittivity": 9.85, "electronic_permittivity": 7.9, "ionic_permittivity": 1.94, "refractive_index": 2.81, "principal_refractive_indices": [2.762, 2.762, 2.907], "birefringence": 0.145, "reflectance_below_the_gap": 0.226, "electronic_polarisability_Å3_per_formula_unit": 26.2, "static_permittivity_tensor": [[10.0, 0, 0], [0, 10.0, 0], [0, 0, 9.52]], "electronic_permittivity_tensor": [[7.63, 0, 0], [0, 7.63, 0], [0, 0, 8.45]], "born_charges_e": [{"site": "Cu", "mean": 0.74, "tensor": [[0.73, 0.11, 0], [-0.11, 0.73, 0], [0, 0, 0.78]]}, {"site": "Be", "mean": 1.86, "tensor": [[2.15, 0, 0], [0, 2.15, 0], [0, 0, 1.26]]}, {"site": "Si", "mean": 2.73, "tensor": [[2.79, 0, 0], [0, 2.79, 0], [0, 0, 2.61]]}, {"site": "Se", "mean": -1.52, "tensor": [[-1.6, -0.71, -0.01], [-0.71, -1.6, -0.01], [0.2, 0.2, -1.36]]}], "infrared_active_frequencies_cm-1": [87, 103, 148, 179, 191, 198, 352, 359, 423, 506], "permittivity_that_each_adds": [0.01, 0.0, 0.0, 0.12, 0.0, 0.11, 0.06, 1.33, 0.14, 0.17], "other_optical_frequencies_cm-1": [85, 188, 191, 213, 239], "highest_polar_longitudinal_frequency_cm-1": 522}, "ground_state": {"method": "r²SCAN", "program": "dft", "energy_above_hull_meV_per_atom": 37, "magnetic_order": "none"}, "notes_on_the_results": {"notes": ["The k-mesh may be coarse for the vibrations. It wasn't refined further, since a small error in their forces would change the static permittivity by under 4%.", "The least direct gap is only 1.02 eV in r²SCAN, whose gaps are usually too narrow, so the electronic permittivity and the figures that follow from it may be too large. In our tests r²SCAN's ε∞ was 7% above measurement in GaAs, but 29% in Cu₂O, whose band edge has d states.", "Of the 1.94 that the ions add to the mean permittivity, 1.33 comes from the vibration at 359 cm⁻¹ (kinetic energy 58% Si, 22% Be and 19% Se) and 0.17 from that at 506 cm⁻¹ (72% Be and 21% Si). The lowest vibration that adds 0.1 or more is at 179 cm⁻¹ (73% Cu and 26% Se), and adds 0.12. The polar vibrations' mean frequency, weighted by what each adds and taken over inverse squares, is 319 cm⁻¹. That leaves out those under 179 cm⁻¹, which together add only 0.01.", "The lowest optical vibration's kinetic energy is 70% Cu and 30% Se, and the highest one's 72% Be and 21% Si."], "on_the_method": {"known_error": "In our tests against measurements, in r²SCAN, electronic permittivities over 5, in transition metals' compounds, were typically 16% too high (12 crystals), and static ones under 20 in those compounds were 13% off (10, mostly measured at room temperature)."}}, "run_times": {"this_property": ["r²SCAN DFPT Γ-point phonons, permittivity and Born charges with their ground state (8 atoms, 147 k-points, 9×9×9 k-mesh for the density and further k-points of its own for the field's response): 55 s on 16 vCPUs (AMD EPYC)."]}}